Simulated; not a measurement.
{"formula": "BaNp2F8", "space_group": "C2/m", "property": "Mössbauer parameters", "of": {"nucleus": "237Np"}, "method": {"name": "r²SCAN", "program": "dft", "known_error": "In our tests its isomer shifts missed 6 measured ones by 6 mm/s on average, of a range of 92."}, "notes": ["The parameters are for atoms at rest. They are calculated with harder PAW data than usual. Velocities are for the γ ray of 59.54 keV. They are calculated without the U, on the structure and in the magnetic order that r²SCAN+U gave. The coupling is eQVzz, for the ground level's tabulated quadrupole moment Q of +3886 mb (Stone, IAEA, INDC(NDS)-0833, 2021).", "The isomer shift is against NpAl₂, from the density at the nucleus by a straight line that is fitted to the measured shifts of 6 sites. So few sites, of which only one is in a metal, make the known error itself unsure. The one of Np(VI) was missed by 16 mm/s when it was left out of the fit. We haven't compared this nucleus's calculated couplings with measured ones.", "Spin–orbit coupling is left out, which can move the gradients at and beside Np. In our tests it moved some heavy elements' by next to nothing, and Bi's in Bi₂Se₃ by over half.", "The gradients are those of the magnetic state, whose order, uneven filling of the orbitals or slight distortion can give a site a gradient or an asymmetry that the structure's symmetry forbids.", "The line was fitted to shifts from −57 to +35 mm/s, so one outside that range may be further off.", "The remaining notes are on the crystal's structure and ground state.", "The ground state's moments on neptunium are the spins alone, without the orbital moments that spin–orbit coupling brings. The real moments on neptunium, and their order, may be quite different, or they may vanish.", "With spin–orbit coupling a gap in r²SCAN+U is usually too narrow, so it needn't be nearer the real one than the gap without.", "r²SCAN+U can choose the wrong magnetic order, or give one to a crystal that really has none."], "caution": "The crystal's structure or ground state is in some doubt; see the notes after the results.", "structure": {"cell": {"a": 7.294, "b": 10.986, "c": 4.411, "beta": 101.62}, "sites": [["Ba", "2a", 0, 0, 0], ["Np", "4h", 0, 0.3235, 0.5], ["F", "4g", 0, 0.2445, 0], ["F", "4i", 0.3761, 0, 0.2076], ["F", "8j", 0.187, 0.1372, 0.5723]], "relaxed_in": "r²SCAN+U (U = 1 eV on Np)", "starting_structure": "a calculated one from the Alexandria database"}, "values": {"sites": {"Np": {"isomer_shift_mm_per_s": 37, "quadrupole_coupling_mm_per_s": null}}}, "ground_state": {"method": "r²SCAN+U", "program": "dft", "energy_above_hull_meV_per_atom": 33, "magnetic_order": "antiferromagnetic"}, "notes_on_the_results": {"notes": ["At Np the calculation gives a quadrupole coupling eQVzz of +47.65 mm/s, from Vzz = +24.4 at 51° to its shortest bond (to F) and η = 0.19, with Vzz in 10²¹ V/m².", "No quadrupole coupling is given as a value, since the f shell may be partly filled, and this calculation can't be relied on for which of its orbitals are filled.", "No hyperfine field is given, since at Np it usually comes mostly from the 5f electrons' orbital moment, which needs spin–orbit coupling.", "The remaining notes are on the crystal's structure and ground state.", "The electrons with a U may settle in several states, and this is the lowest that a search found in this cell."]}, "run_times": {"this_property": ["r²SCAN single point (22 atoms, 30 k-points, spin-polarised): 1.7 min on 4 vCPUs (Intel Xeon).", "r²SCAN single point (22 atoms, 120 k-points, spin-polarised): 75 s on 16 vCPUs (Intel Xeon).", "r²SCAN single point with electric field gradients (22 atoms, 120 k-points, spin-polarised, 800 eV cutoff): 2.2 min on 16 vCPUs (Intel Xeon).", "Together these used 62 vCPU-minutes."]}}